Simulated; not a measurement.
{"formula": "Cd2B2O5", "space_group": "P-1", "property": "point defect", "of": {"defect": "F on O's site", "site": ["O", "2i", 0.2569, 0.2922, 0.5177]}, "method": {"name": "HSE06 supercell at one k-point, with the atoms held where r²SCAN left them after a search in PBEsol, and corrected for its size", "program": "VASP 6.6.1, with our DFT code for the band gap and the permittivities, and pydefect 0.10.1 for the correction"}, "notes": ["Only the nearest neighbours are listed, so longer bonds may be left out.", "The remaining notes are on the crystal's structure and ground state.", "The gap in r²SCAN is typically 20 to 30% too narrow, by our tests."], "caution": "Some of these results are doubtful; see the notes after them.", "structure": {"cell": {"a": 3.45, "b": 6.372, "c": 9.965, "alpha": 105.72, "beta": 90.78, "gamma": 91.82}, "sites": [["Cd", "2i", 0.2257, 0.3473, 0.0924], ["Cd", "2i", 0.2495, 0.7764, 0.6255], ["B", "2i", 0.3227, 0.8745, 0.1813], ["B", "2i", 0.3284, 0.3274, 0.656], ["O", "2i", 0.2007, 0.0802, 0.1981], ["O", "2i", 0.2569, 0.2922, 0.5177], ["O", "2i", 0.2713, 0.705, 0.0645], ["O", "2i", 0.2737, 0.524, 0.7495], ["O", "2i", 0.4767, 0.1527, 0.6999]], "relaxed_in": "r²SCAN", "starting_structure": "a measured one from the Crystallography Open Database"}, "values": {"host_band_gap_eV": 4.36, "stable_charges": null, "transition_levels": [{"charges": "+1/-1", "above_valence_band_eV": null, "below_conduction_band_eV": null}]}, "ground_state": {"method": "r²SCAN", "program": "our DFT code", "energy_above_hull_meV_per_atom": 0, "magnetic_order": "none"}, "notes_on_the_results": {"notes": ["Charges from +1 to −1 were calculated, in a supercell of 90 atoms whose images lie 9.5 Å apart. There, at one mean-value k-point, away from Γ, VASP relaxed twelve defect structures with PBEsol, and then, with r²SCAN, the best at each charge that the defect held. A relaxation stops, often at its first step in the second functional, once it is predicted to gain under 4 meV more in the first or 8 meV in the second, and that gain is counted. One that runs out of steps may have up to 50 meV left. The size correction (after Kumagai and Oba) uses a static permittivity of 7.3 to 11.0 by axis. Of three sites it is on the one that is lowest at a charge of +1, by 0.35 and 1.04 eV in PBEsol. Its other charges were started only there, and on another site its levels may differ. Of the five sites that O has, only three were calculated.", "VASP then ran HSE06 on three of the defect's structures and on the perfect cell, with the atoms held. Those are the states that were stable in r²SCAN or might become so, and the hybrid hasn't tested any other charge. The valence-band top is the perfect cell's highest level, moved by r²SCAN's step from its k-point to the true top, and the gap of 4.4 eV is HSE06's by our DFT code.", "As the Fermi level rises through the gap, the defect's charge seems to go from +1 to −1. (+1/−1) isn't settled: at a charge of 0, the study in r²SCAN, with self-interaction taken out, traps its electron, and the hybrid binds it less than that study does, and by under 0.6 eV if at all, on a structure from that study. Whatever that state's energy, the charges +1 and −1 cross 4.07 eV above the valence-band top and 0.29 eV below the conduction-band bottom, so the donor level is at least that deep. The charge of −1 may not be stable at all, since the state at a charge of 0 may lie lower.", "Counting from the valence-band top, the study from r²SCAN's energies, in the same gap, has (+1/0) at 3.92 eV; (0/−1) at 4.04 eV. That study's energy at a charge of 0 isn't plain r²SCAN's, whose self-interaction tends to spread a carrier. The trapped electron's energy is taken from its orbital, as calculated in the same structure without that carrier. Not all of that study's levels are settled.", "At a charge of +1, it has 1 B at 1.41 Å, where O had 1 B at 1.35 Å. At a charge of −1, it has 1 B at 1.39 Å, where O had 1 B at 1.35 Å, and lies 1.8 Å off the site.", "With self-interaction taken out, the study in r²SCAN traps an electron 0.44 eV from the conduction-band bottom, at a charge of 0. Methods can differ by half an eV or more on such a carrier, even on one structure.", "At a charge of −1 the extra electrons spread widely from each of the search's usual starting structures that settled in PBEsol, whose conduction band lies too low. So three distorted starting structures were relaxed again at a k-point where that band lies 0.98 eV higher. The lowest structure that kept those electrons localised was relaxed in r²SCAN at the usual k-point, and kept them there too.", "These further numbers aren't settled. A state at a charge of 0 isn't counted, since a carrier is bound less than in r²SCAN with its self-interaction taken out. If it is counted, then by HSE06's own states, at +1, 0 and −1, (+1/0) lies 0.12 eV inside the conduction band.", "HSE06 often makes so wide a gap too narrow, by a few tenths of an eV or, in the widest, by over 2 eV, so levels may lie further from one edge or both than is given, and one just inside the true gap may be missed."], "on_the_method": {"known_error": "Twenty donors' levels were 0.13 eV from measured ones on average, but the eight deeper than 0.1 eV were 0.3 off and the worst 1.2."}}, "run_times": {"this_property": ["Our DFT code, r²SCAN single point (18 atoms, 48 k-points): 14 s on 4 vCPUs (Intel Xeon 6975P-C).", "Our DFT code, HSE06 single point with band energies (18 atoms, 30 k-points, bands at 1 k-point): 91 s on 16 vCPUs (Intel Xeon).", "Our DFT code, r²SCAN single point with band energies (18 atoms, 96 k-points, bands at 4 k-points): 32 s on 4 vCPUs (Intel Xeon 6975P-C).", "Our DFT code, r²SCAN DFPT Γ-point phonons, permittivity and Born charges with their ground state (18 atoms, 48 k-points, further k-points of its own for the field's response): 6 s on one H100 GPU.", "pydefect, finite-size charge corrections, 20 runs: 1 to 3 s each on 4 vCPUs, summing to 45 s.", "Its runs, timed or not, include those on the perfect crystal, and the semilocal search for the defect's structures."]}}